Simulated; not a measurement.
{"formula": "Rb2TaBr6", "space_group": "Fm-3m", "property": "band gap", "method": {"name": "HSE06, without phonons or spin–orbit coupling", "program": "dft", "known_error": "In our one test on a magnet of a 4d or 5d metal HSE06's gap was about 2 eV wider than the measured one, and in 44 magnetic insulators of 3d metals it missed by 0.7 eV on average."}, "notes": ["The least direct gap is taken within one spin.", "HSE06's band edges were sought on its k-mesh, at points where the ground state's bands lie at or near their edges, and where its own levels pointed to a narrower gap. So a place that symmetry doesn't fix is usually taken from those bands, and is only rough.", "HSE06 with spin–orbit coupling isn't set up here for magnets.", "Spin–orbit coupling, which is left out, may change this gap.", "An atomic sphere holds only a third to three quarters of a 4d or 5d ion's spin.", "Coordinates of k are in the reciprocal axes of the conventional cell.", "The remaining notes are on the crystal's structure and ground state.", "r²SCAN+rVV10 can choose the wrong magnetic order, or give one to a crystal that really has none."], "caution": "The crystal's structure or ground state is in some doubt; see the notes after the results.", "values": {"band_gap_eV": 1.11, "gap_type": "indirect", "valence_top_at": "near k = (0.9, 0.5, 0.04)", "conduction_bottom_at": "Γ", "least_direct_gap_eV": 1.38, "least_direct_gap_at": "near k = (0.63, 0.27, 0.27)", "band_gap_with_spin_orbit_eV": null, "sizes_of_the_largest_moments_within_atomic_spheres_μB": {"Ta": 0.62}}, "structure": {"cell": {"a": 10.48}, "sites": [["Rb", "8c", 0.25, 0.25, 0.25], ["Ta", "4a", 0, 0, 0], ["Br", "24e", 0.2448, 0, 0]], "relaxed_in": "r²SCAN+rVV10", "starting_structure": "a calculated one, made by putting other elements into a structure from the Materials Project or the Crystallography Open Database and relaxing it with the learned potential PET-OMat"}, "ground_state": {"method": "r²SCAN+rVV10", "program": "dft", "energy_above_hull_meV_per_atom": 0, "band_gap_eV": 0.22, "magnetic_order": "ferromagnetic"}, "notes_on_the_results": {"notes": ["Both edges belong to the majority spin.", "The remaining notes are on the crystal's structure and ground state.", "A distortion to a lower symmetry strains the crystal by up to 0.9% and shifts atoms by up to 0.01 Å, which is averaged out in the structure that is given.", "The ground state leaves out spin–orbit coupling, which is strong on Ta, and can change or remove the moments, and with them the order and any gap."]}, "run_times": {"this_property": ["HSE06 single point with band energies, 4 runs (9 atoms, 3×3×3 k-mesh, spin-polarised): from 18 s (bands at 5 k-points) to 38 s (bands at 11 k-points) on 16 vCPUs (AMD EPYC), summing to 1.7 min."]}}